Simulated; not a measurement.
{"formula": "BaMoO3(SeO3)", "space_group": "P2_1/c", "property": "lattice thermal conductivity", "of": {"temperature_K": 300}, "method": {"name": "the phonons' Boltzmann equation with three-phonon, four-phonon and isotope scattering, and wave-like tunnelling between branches, on forces from r²SCAN", "program": "The DFT code, phono3py 4.13 and FourPhonon 1.3, with our own scripts for the force constants", "known_error": "In our test of r²SCAN near 300 K on 44 crystals that are bonded in three dimensions, it lay typically 13% above single crystals' measured values and 50% above polycrystals', and one in ten was off by a factor of 2."}, "notes": ["The crystal is taken as perfectly ordered, and any mixing of its elements on one kind of site, as in a solid solution, would usually lower the conductivity, and greatly if their masses differ widely.", "The conductivity is a mean over directions, for the perfect lattice as it is at 0 K, whether or not that survives to this temperature.", "The force constants were fitted to the forces in 70 randomly displaced supercells, with Born charges found by perturbation theory with r²SCAN.", "The strongest bonds set the cubic forces' share, which says little of a loosely held atom.", "The carriers' medians are weighted by the heat that each mode carries, and that of the free path needn't be the product of the other two. These medians follow whichever modes still carry the heat, so more scattering can raise them.", "Branches are counted from the lowest at each wavevector.", "The phonons' mesh has 175 wavevectors, and a listed mode's share of the heat is that of all its equivalent wavevectors together. The modes nearest Γ also stand for the longer waves that the mesh misses, so their shares, and those of the lowest frequencies, depend on the mesh.", "Tunnelling between branches is in the conductivity, and is left out of the shares of the heat and of the medians.", "Wavevectors q are in the reciprocal axes of the conventional cell.", "The remaining notes are on the crystal's structure and ground state.", "In a wide-gap oxide of Ti, V, Nb, Ta, Mo or W, the gap in r²SCAN is typically 0 to 15% below the measured edge of absorption, by our tests."], "values": {"conductivity_W_per_m_K": 1.0, "conductivity_by_axis_W_per_m_K": {"a": 0.78, "b": 1.3, "c": 1.1}, "isotopically_pure_conductivity_W_per_m_K": 1.0, "conductivity_in_100_nm_grains_W_per_m_K": 0.95, "conductivity_by_axis_within_one_100_nm_grain_W_per_m_K": {"a": 0.7, "b": 1.2, "c": 0.99}, "frequency_below_which_heat_is_carried_in_100_nm_grains_cm-1": {"50%": 45, "90%": 347}, "percent_of_heat_by_the_lowest_three_branches_in_100_nm_grains": 55, "lattice_thermal_diffusivity_mm2_per_s": 0.49, "isochoric_heat_capacity_MJ_per_m3_K": 2.12, "heat_carriers": {"median_free_path_nm": 6.8, "median_speed_km_per_s": 1.9, "median_lifetime_ps": 3.6, "percent_of_heat_capacity_that_carries_half_the_heat": 0.97}, "frequency_below_which_heat_is_carried_cm-1": {"50%": 43, "90%": 319}, "percent_of_heat_by_frequency_cm-1": {"0 to 100": 77, "100 to 200": 8, "200 to 300": 5, "300 to 400": 4, "400 to 500": 1, "500 to 600": 1, "over 600": 4}, "percent_of_heat_by_branch": {"1": 17, "2": 23, "3": 20, "4": 3, "5": 1, "6": 1, "7 to 108": 35}, "modes_that_carry_the_most_heat": [{"branch": 3, "at": "q = (0, 1/5, 0)", "equivalent_wavevectors": 2, "frequency_cm-1": 30, "speed_km_per_s": 4.2, "lifetime_ps": 9.9, "percent_of_heat": 3.5}, {"branch": 3, "at": "q = (1/7, 0, 0)", "equivalent_wavevectors": 2, "frequency_cm-1": 32, "speed_km_per_s": 4.0, "lifetime_ps": 8.8, "percent_of_heat": 3.4}, {"branch": 3, "at": "q = (0, 0, 1/5)", "equivalent_wavevectors": 2, "frequency_cm-1": 32, "speed_km_per_s": 3.8, "lifetime_ps": 8.6, "percent_of_heat": 3.2}, {"branch": 3, "at": "q = (1/7, 1/5, 0)", "equivalent_wavevectors": 4, "frequency_cm-1": 41, "speed_km_per_s": 3.6, "lifetime_ps": 5.9, "percent_of_heat": 3.0}, {"branch": 2, "at": "q = (1/7, 1/5, 0)", "equivalent_wavevectors": 4, "frequency_cm-1": 25, "speed_km_per_s": 2.5, "lifetime_ps": 11, "percent_of_heat": 2.6}, {"branch": 2, "at": "q = (0, 1/5, 1/5)", "equivalent_wavevectors": 4, "frequency_cm-1": 23, "speed_km_per_s": 2.0, "lifetime_ps": 12, "percent_of_heat": 2.0}, {"branch": 2, "at": "q = (0, 1/5, 0)", "equivalent_wavevectors": 2, "frequency_cm-1": 19, "speed_km_per_s": 2.8, "lifetime_ps": 13, "percent_of_heat": 2.0}, {"branch": 2, "at": "q = (0, 0, 1/5)", "equivalent_wavevectors": 2, "frequency_cm-1": 22, "speed_km_per_s": 2.7, "lifetime_ps": 10, "percent_of_heat": 1.9}], "heat_capacity_weighted_anharmonic_linewidth_percent_of_frequency": 3.6, "cubic_forces_at_classical_thermal_displacements_percent_of_harmonic": 15, "four_phonon_percent_of_heat_carrying_phonons_scattering": 12, "tunnelling_percent_of_conductivity": 33}, "structure": {"cell": {"a": 6.274, "b": 10.217, "c": 8.399, "beta": 95.21}, "sites": [["Ba", "4e", 0.2335, 0.1906, 0.0124], ["Mo", "4e", 0.2731, 0.5793, 0.2319], ["Se", "4e", 0.2084, 0.6025, 0.8243], ["O", "4e", 0.0611, 0.0173, 0.2254], ["O", "4e", 0.0834, 0.7388, 0.7409], ["O", "4e", 0.1058, 0.6137, 0.0043], ["O", "4e", 0.3114, 0.088, 0.6982], ["O", "4e", 0.3163, 0.5894, 0.4414], ["O", "4e", 0.4927, 0.153, 0.3258]], "relaxed_in": "r²SCAN", "starting_structure": "a calculated one from the Materials Project"}, "ground_state": {"method": "r²SCAN", "program": "dft", "energy_above_hull_meV_per_atom": 0, "magnetic_order": "none"}, "notes_on_the_results": {"notes": ["The conductivity would be 10% higher without four-phonon scattering, and unchanged in the relaxation-time approximation.", "Our own correction for the longest sound waves, which phono3py's mesh samples poorly, gives 10% of the conductivity.", "The grains' walls are taken to scatter every phonon. The conductivity in grains includes 0.34 W/(m K) of tunnelling, which was calculated again with the walls' scattering added to the modes' widths. The values by axis within one grain include tunnelling.", "Tunnelling isn't calculated again for the mean values without four-phonon scattering and with one isotope of each element, but is held at 0.34 W/(m K).", "By the fitted force constants, the lowest optical mode at Γ is 57 cm⁻¹, moving the atoms mostly along a, with 75% of its kinetic energy on Ba; and the lowest mode of the waves that double the cell, at q = (0, 1/2, 0), is 34 cm⁻¹, moving the atoms mostly along a, with 38% of its kinetic energy on Ba, 23% on O, 22% on Mo and 17% on Se. Under 40 cm⁻¹ the fit can be off by tens of cm⁻¹, and can hide a weak instability. A mode can be low because its atoms are heavy, so these shares needn't show which atom is held most loosely.", "A separate calculation of its harmonic spectrum, by frozen waves, found no imaginary mode at its own wavevectors."]}, "run_times": {"this_property": ["Drawing of randomly displaced supercells: 5 s on 4 vCPUs (AMD EPYC).", "r²SCAN single point, 74 runs: from 9 s (108 atoms, 2 k-points) to 60 s (180 atoms, 4 k-points) on 16 vCPUs, summing to 29 min.", "r²SCAN DFPT permittivity and Born charges with their ground state (36 atoms, 24 k-points, further k-points of its own for the field's response): 37 s on 16 vCPUs (AMD EPYC).", "phono3py and FourPhonon, phonon Boltzmann transport with three-phonon scattering and randomly sampled four-phonon processes, after a fit of force constants to given forces (36 atoms, 175 three-phonon q-points): 14 min on 16 vCPUs (AMD EPYC).", "Together these used 12 vCPU-hours."]}}